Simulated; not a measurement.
{"formula": "Ti2FeCo3", "space_group": "R-3m", "property": "magnetic ground state among collinear orders", "method": {"name": "r²SCAN", "program": "dft", "known_error": "On metals of V to Ni other than oxides and halides in our tests, it told rightly whether a magnet has a net moment or is an antiferromagnet in 82 of 96, made strong magnets' net moments 14% too large on average, and gave moments to 13 of 22 that have no magnetic order. Its competing phases and elements may have used any of our builds. Put on one zero, their energies agreed within 0.13 meV per atom in nine of ten, but about one magnetic run in fifty ended in another state."}, "notes": ["The moments are spins alone, and a site's is that within a sphere whose radius is about 0.4 of its atom's shortest bond.", "Moments that are too large can reverse the polarisation's sign, as they do in iron.", "r²SCAN puts the magnetic metals Cr, Fe and Co too low in energy beside many of their compounds, so one that has been made can seem unstable, most of all where that element is among its competing phases.", "In our tests r²SCAN made most magnetic metals' net moments too large, a few by over half. A weak moment can be several times too large, and even a large one may not be real."], "caution": "Some of these results are doubtful; see the notes after them.", "values": {"magnetic_order": "ferrimagnetic", "kind_of_order_is_decided_in_this_method": true, "net_moment_μB_per_formula_unit": 4.66, "magnetisation_T": 0.71, "site_moments_μB": {"Ti": -0.85, "Fe": 2.58, "Co": 1.56}, "spin_polarisation_at_fermi_level_percent": -45, "list_of_orders": [{"order": "parallel spins on Fe and Co with Ti opposed", "energy_meV_per_magnetic_atom": 0}, {"order": "spins opposed in 1/6 of the Co–Fe pairs at 2.37 Å", "energy_meV_per_magnetic_atom": 86}, {"order": "spins opposed in half of the Co–Fe pairs at 2.37 Å", "energy_meV_per_magnetic_atom": 159}, {"order": "spins opposed in 1/3 of the Co–Fe pairs at 2.37 Å (0.9 to 1.2 μB on Co)", "energy_meV_per_magnetic_atom": 159}]}, "structure": {"cell": {"a": 4.783, "c": 11.543}, "sites": [["Ti", "6c", 0, 0, 0.3746], ["Fe", "3a", 0, 0, 0], ["Co", "9d", 0.5, 0, 0.5]], "relaxed_in": "r²SCAN", "starting_structure": "a guess, made by putting other elements into another crystal's structure, and relaxing or resizing it with learned potentials"}, "ground_state": {"method": "r²SCAN", "program": "dft", "energy_above_hull_meV_per_atom": 109}, "notes_on_the_results": {"notes": ["By their coarse meshes of k-points, the list's energies can be several meV off.", "The polarisation is averaged over about 0.1 eV, and is negative since it favours the minority spin.", "This is the lowest state found from 12 collinear starts. The list's distances and energies, per Fe or Co atom, are from rougher runs with fewer k-points, on the structure relaxed from parallel spins. With the two compared states relaxed and with the full k-points, the best other state whose large spins aren't parallel lies 76 meV per Fe or Co atom higher. The list leaves out the state without moments, which lies at +333."]}}